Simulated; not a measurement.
{"formula": "Sc3Pt4Si4", "space_group": "Immm", "property": "relaxed structure and formation energy", "method": {"name": "r²SCAN", "program": "our DFT code", "known_error": "On alloys and other crystals with few anions or none in our tests, it missed measured formation enthalpies by 0.05 eV per atom and volumes by 1.5% on average. Its competing phases and elements may have used any of our builds. Put on one zero, their energies agreed within 0.13 meV per atom in nine of ten, but about one magnetic run in fifty ended in another state."}, "notes": ["A learned potential took the relaxation's first steps, and DFT finished it. No distortion of lower symmetry was looked for, except any that an order of spins or orbitals brings, so the crystal may be unstable against one.", "The values with spin–orbit coupling rest on a further run, with no atom moved. All the others leave it out. In our tests on six compounds, our DFT code and VASP differed by 0.01 eV per atom on average in the coupling's effect on the formation energy.", "The hull is built from a list of measured and predicted phases of these elements, in the same method. Most of those were relaxed by a learned potential and then loosely by DFT, which in a few left the potential's cell as it was.", "In our tests the cohesive energies of 22 transition metals missed by 0.4 eV per atom on average, and a compound carries its elements' errors in proportion.", "The states at the Fermi level are averaged over about 0.1 eV.", "A label such as Sc1 counts that element's sites, in the structure's order.", "The formation energy is relative to hcp Sc (ferromagnetic in r²SCAN, unlike the real metal; the moments lower that metal by about 40 meV per Sc atom), fcc Pt and diamond Si.", "Our list of phases has no other structure of this formula, so none was compared."], "structure": {"cell": {"a": 3.968, "b": 6.868, "c": 13.04}, "sites": [["Sc", "2a", 0, 0, 0], ["Sc", "4j", 0.5, 0, 0.3786], ["Pt", "8l", 0, 0.2966, 0.329], ["Si", "4h", 0, 0.179, 0.5], ["Si", "4i", 0, 0, 0.222]], "relaxed_in": "r²SCAN", "before_relaxation": {"source": "a calculated one from the Alexandria database", "space_group": "Immm", "cell": {"a": 3.98, "b": 6.905, "c": 13.114}, "sites": [["Sc", "2a", 0, 0, 0], ["Sc", "4j", 0.5, 0, 0.3792], ["Pt", "8l", 0, 0.2965, 0.3291], ["Si", "4h", 0, 0.1788, 0.5], ["Si", "4i", 0, 0, 0.2219]]}}, "values": {"formation_energy_eV_per_atom": -1.152, "energy_above_hull_meV_per_atom": 21, "cohesive_energy_eV_per_atom": 6.01, "band_gap_eV": 0.0, "states_at_fermi_level_per_eV_per_atom": 0.32, "unenhanced_sommerfeld_coefficient_mJ_per_K2_per_mol_of_atoms": 0.75, "density_g_per_cm3": 9.6, "volume_Å3_per_atom": 16.15, "magnetic_order": "none", "formation_energy_with_spin_orbit_eV_per_atom": -1.139, "band_gap_with_spin_orbit_eV": 0.0, "states_at_fermi_level_with_spin_orbit_per_eV_per_atom": 0.32, "dimensions_of_bonding": 3, "is_polar": false, "nearest_neighbours_Å": {"Pt–Si": 2.37, "Sc–Si": 2.82}, "neighbours": {"Sc1": "6 Si (2 at 2.89 and 4 at 2.97 Å) and 8 Pt at 3.30 Å", "Sc2": "6 Si (4 at 2.82 and 2 at 2.85 Å), 6 Pt (4 at 2.92 and 2 at 3.05 Å) and 1 Sc at 3.17 Å", "Pt": "4 Si (1 at 2.37, 1 at 2.47 and 2 at 2.52 Å), 3 Pt (1 at 2.79 and 2 at 2.93 Å) and 5 Sc (2 at 2.92, 1 at 3.05 and 2 at 3.30 Å)", "Si1": "2 Pt at 2.37 Å, 1 Si at 2.46 Å and 6 Sc (4 at 2.82 and 2 at 2.97 Å)", "Si2": "6 Pt (2 at 2.47 and 4 at 2.52 Å) and 3 Sc (2 at 2.85 and 1 at 2.89 Å)"}, "lowest_mixture_of_other_formulas": [{"formula": "Sc5Pt9Si7", "space_group": "P-6", "share_of_atoms": 0.477, "formation_energy_eV_per_atom": -1.187, "structure_is_from": "the Materials Project"}, {"formula": "ScPtSi", "space_group": "Pnma", "share_of_atoms": 0.477, "formation_energy_eV_per_atom": -1.272, "structure_is_from": "the Materials Project"}, {"formula": "Si", "share_of_atoms": 0.045}], "energy_above_that_mixture_meV_per_atom": 21}, "notes_on_the_results": {"notes": ["The relaxed crystal is itself among the listed phases, one built by analogy with a form of Sc₃Ni₄Si₄.", "No lower state came from starting with parallel or opposed spins."]}, "run_times": {"relaxation_and_ground_state": ["The learned potential PET-MAD, first guess at the structure, which DFT may not use (11 atoms): 9 s on 4 vCPUs (AMD EPYC).", "Our DFT code, r²SCAN single point, 8 runs (11 atoms): from 11 s (192 k-points, light settings) to 25 s (540 k-points) on 4 vCPUs (AMD EPYC), summing to 2.2 min.", "Our DFT code, r²SCAN single point, 4 runs (22 atoms, spin-polarised, light settings): from 18 s to 25 s (both of those: 96 k-points) on 16 vCPUs (AMD EPYC), summing to 85 s.", "Our DFT code, r²SCAN relaxation (11 atoms, 240 k-points, 5 steps): 12 s on 16 vCPUs (AMD EPYC).", "Our DFT code, r²SCAN single point with band energies (11 atoms, 240 k-points, bands at 210 k-points): 12 s on 16 vCPUs (AMD EPYC).", "Our DFT code, r²SCAN single point with density of states (11 atoms, 135 k-points, 1,080-point k-mesh for the density of states): 11 s on 16 vCPUs (AMD EPYC).", "Our DFT code, r²SCAN+SOC single point with density of states (11 atoms, 135 k-points, 1,080-point k-mesh for the density of states): 28 s on 16 vCPUs (AMD EPYC).", "Together these used 49 vCPU-minutes."]}}